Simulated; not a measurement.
{"formula": "K2Sc2HfSe6", "space_group": "C2/m", "property": "Bader charges", "method": {"name": "r²SCAN+rVV10, with Bader's analysis of the density", "program": "our DFT code", "known_error": "In our tests on over 100 crystals, our DFT code's and VASP's mean charges of an element differed by 0.01 e in the median, and by about 0.3 e at most, in perchlorates, where our DFT code's match a calculation with all the electrons."}, "notes": ["A Bader charge is not an oxidation state: in a salt it's usually smaller, and in an alloy it also counts how the atoms share the space.", "Our own script averages the atoms' charges, and gives any maximum of the density on a bond between two like atoms of a non-metal or metalloid to those atoms.", "The values leave out spin–orbit coupling.", "The remaining notes are on the crystal's structure and ground state.", "The gap in r²SCAN+rVV10 is typically 20 to 30% too narrow, by our tests.", "With spin–orbit coupling a gap in r²SCAN+rVV10 is usually too narrow, so it needn't be nearer the real one than the gap without."], "values": {"mean_charges_e": {"K": 0.81, "Sc": 1.81, "Hf": 2.14, "Se": -1.23}, "mean_basin_volumes_Å3": {"K": 21.7, "Sc": 10.7, "Hf": 13.2, "Se": 36.2}}, "structure": {"cell": {"a": 6.722, "b": 11.627, "c": 8.03, "beta": 106.42}, "sites": [["K", "4g", 0, 0.1678, 0], ["Sc", "4h", 0, 0.3328, 0.5], ["Hf", "2c", 0, 0, 0.5], ["Se", "4i", 0.2645, 0, 0.3044], ["Se", "8j", 0.232, 0.1636, 0.6965]], "relaxed_in": "r²SCAN+rVV10", "starting_structure": "a calculated one from the Alexandria database"}, "ground_state": {"method": "r²SCAN+rVV10", "program": "our DFT code", "energy_above_hull_meV_per_atom": 0, "magnetic_order": "none"}, "run_times": {"this_property": ["Our DFT code, r²SCAN+rVV10 single point with Bader charges (11 atoms, 180 k-points): 16 s on 16 vCPUs (AMD EPYC)."]}}